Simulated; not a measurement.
{"compound": "Zn2(C5Me5)2", "formula": "C20H30Zn2", "g_per_mol": 401.2, "ligands_with_charges_guessed_from_their_bond_lengths": {"C5Me5": "Cc1c(C)c(C)[c-](C)c1C, bound by 5 C"}, "crystal": "The start is a measured structure (at 100 K, Juan F. Van der Maelen Uria et al., 2007, doi:10.1107/S0108768107045880; COD 2103021). As it's used here, it's in P-1 and is made of molecules, with 2 C20H30Zn2 in a primitive cell.", "method": "Plane-wave PAW DFT in VASP 6.6.1, at 520 eV, without spin–orbit coupling. rev-vdW-DF2 relaxed the crystal, with its cell and in its starting symmetry unless a mode at Γ proved clearly unstable, and the free molecule. r²SCAN-D4, r²SCAN+rVV10 and, in all but the dearest crystals, PBE0-D4 are single points on those structures. The compound is taken to stay this crystal and to evaporate whole: melting, other crystal forms, the loss of a ligand and decomposition weren't calculated, so a value doesn't show that it can be sublimed. Each molecule is in a cube that keeps it over 9 Å from its images, with a dipole correction. The crystal's k-mesh is 3×2×2 for its energies, in a primitive cell of 6.8×10.8×13.7 Å, and repeats over at least 10.5 Å for its relaxation. PBE0's exact exchange is cut off at 7 Å in both phases. No other size of molecule was tried in the vapour. Every method shares rev-vdW-DF2's harmonic vibrations. The crystal has no thermal expansion or disorder, which overstates the entropy of sublimation and the pressure. The gas is ideal, with one conformer and any mirror image. Above its melting point the real pressure is the liquid's, which is lower. The vibrations come from finite differences, of 0.007 Å in the gas and 0.015 Å in the crystal, in a cell of 208 atoms at one k-point, with Phonopy and no dipole–dipole correction. Imaginary modes count as real, and none as under 8 cm⁻¹. By our own approximation, each group that can turn has a weak further spring, so that its entropy tends to a free rotor's and doesn't grow without limit.", "known_errors": ["In a check against measurements, rev-vdW-DF2 met our marks for enthalpies and temperatures, but missed our mark for changes between like compounds. They're mostly halides, carbonyls, cyclopentadienyls and β-diketonates, with no amide or alkoxide. Some vibrations, single points and gases' shapes were redone after its first scores.", "On 69 measured crystals the enthalpy's mean error was 13% in rev-vdW-DF2, 13% in r²SCAN-D4, 19% in r²SCAN+rVV10 and 11% in PBE0-D4, with biases of +8%, +3%, +17% and +3%. Part of that is the measurements', as two of one compound differ by 13% on average, in the 39 that have several. In rev-vdW-DF2 the change between 92 like pairs was off by 14 kJ/mol (81% of its mean size), with the right sign in 40 of the 53 changes of 10 kJ/mol or more.", "On 29, the kelvins at which a measured pressure is reached were off by 8%, 12%, 8% and 12%, in that order of methods, and the pressures by a mean 1.0, 1.6, 1.0 and 1.7 powers of ten. For the 16 metal-organics, hypothetical packings included, log10 of the calculated pressure over the measured one averaged +1.2, +1.9, +0.1 and +2.4, and 9 M(acac)3's entropies of sublimation were 12 to 20% too high, which r²SCAN+rVV10's high enthalpies offset.", "Hypothetical packings were off by 24% in 25 enthalpies and 15% in 6 temperatures, in rev-vdW-DF2. The worst temperature, ZrBr4's, was off by -44%.", "A second DFT program, our DFT code, repeated 44 early crystals' static energies on the same structures. It differed by a mean 1.5% in r²SCAN+rVV10, but was always lower in rev-vdW-DF2: by 4 to 7% for compounds with carbon, and by up to 18% for halides.", "In small crystals, 680 eV (six tested) or finer grids (five) moved the static energies by 0.6% at most. Another 3 Å on the least vacuum and the mesh's least repeat (eleven) moved them by up to 0.3%, or 2% in SbI3. A larger cell for the vibrations moved six crystals' entropies by up to 1.6%, and their lowest optical modes by up to 7%, but in 39 whose first cell had forces of over 0.04 eV/Å it moved the entropy by up to 6%, and in 17 of those a low mode by 10 to 58%. ", "For a random 30 early molecules of over 35 atoms, a longer search of the gas's shapes, from another seed, gained at most 0.6 kJ/mol (0.3% of the static energy). "], "spin": {"net_unpaired_electrons": "0", "about": "No other spin of the crystal's own molecule was calculated. The monomer's spin was chosen separately."}, "sublimation": [{"change": "Zn2(C5Me5)2, crystal → Zn2(C5Me5)2, gas", "static_energy_kJ_per_mol": {"rev-vdW-DF2": 135.9, "r²SCAN-D4": 120.8, "r²SCAN+rVV10": 141.6, "PBE0-D4": 115.5, "range": "26.1 kJ/mol, 20% of their mean size"}, "enthalpy_at_298_K_kJ_per_mol": {"rev-vdW-DF2": 132.6, "r²SCAN-D4": 117.6, "r²SCAN+rVV10": 138.3, "PBE0-D4": 112.2, "range": "26.1 kJ/mol, 21% of their mean size"}, "entropy_at_298_K_and_1_bar_J_per_mol_K": 254, "zero_point_change_kJ_per_mol": -3.3}, {"change": "1/2 Zn2(C5Me5)2, crystal → ZnC10H15 (the monomer), gas", "static_energy_kJ_per_mol": {"rev-vdW-DF2": 218.3, "r²SCAN-D4": 210.5, "r²SCAN+rVV10": 222.0, "PBE0-D4": 206.7, "range": "15.3 kJ/mol, 7% of their mean size"}, "enthalpy_at_298_K_kJ_per_mol": {"rev-vdW-DF2": 212.6, "r²SCAN-D4": 204.8, "r²SCAN+rVV10": 216.3, "PBE0-D4": 201.0, "range": "15.3 kJ/mol, 7% of their mean size"}, "entropy_at_298_K_and_1_bar_J_per_mol_K": 229, "zero_point_change_kJ_per_mol": -5.3}], "vapour_pressure_over_the_crystal": {"°C": [25, 100, 150, 200], "log10_Pa": {"r²SCAN-D4": [-2.3, 1.8, 3.7, 5.2], "r²SCAN+rVV10": [-5.9, -1.1, 1.2, 2.9], "PBE0-D4": [-1.4, 2.6, 4.4, 5.8]}, "K_at_which_it_is_133_Pa_(1_Torr)": {"rev-vdW-DF2": 430, "r²SCAN-D4": 380, "r²SCAN+rVV10": 449, "PBE0-D4": 363, "range": "86 K, 21% of their mean size"}, "share_of_the_molecules_there": {"Zn2(C5Me5)2": {"rev-vdW-DF2": 1.0, "r²SCAN-D4": 1.0, "r²SCAN+rVV10": 1.0, "PBE0-D4": 1.0}, "ZnC10H15 (the monomer)": {"rev-vdW-DF2": 8.9e-12, "r²SCAN-D4": 4.9e-14, "r²SCAN+rVV10": 3.8e-11, "PBE0-D4": 7.6e-15}}}, "parts_of_the_first_static_energy_kJ_per_mol": {"parting_the_rigid_molecules_in_rev-vdW-DF2": 144.6, "their_relaxing_in_the_gas_in_rev-vdW-DF2": -8.7, "the_D4_term_of_r²SCAN-D4": 87.2, "the_D4_term_of_PBE0-D4": 146.4}, "in_rev-vdW-DF2": {"mean_bonds_Å": {"measured": {"Zn–C": 2.294, "Zn–Zn": 2.319}, "relaxed_crystal": {"Zn–C": 2.29, "Zn–Zn": 2.291}, "gas": {"Zn–C": 2.271, "Zn–Zn": 2.271}}, "crystal": {"stability": "In its first symmetry it had an imaginary mode at Γ, so it was pushed along that and relaxed again. That gained under 0.1 kJ/mol, so the first form was kept.", "density_g_per_cm3": 1.439, "short_contacts_between_molecules_Å": {"C···H": 2.68, "H···H": 2.17, "C···C": 3.61, "Zn···C": 3.54}, "lowest_optical_modes_at_Γ_cm-1": "21i 25 28 36 36 40 42 46 48 48 54 54", "space_group": "P-1", "hall_symbol": "-P 1", "cell_Å_and_degrees": [6.815, 10.824, 13.705, 109.277, 101.124, 94.109], "fractional_sites": "Zn 0.6615 0.2771 0.6813; Zn 0.8490 0.2106 0.8076; C 0.7974 0.3755 0.4904; C 0.6750 0.5887 0.6775; C 0.4832 0.1071 0.4174; C 0.2809 0.4611 0.7259; C 0.1614 0.1608 0.5599; C 0.7144 0.9606 0.8973; C 0.0524 0.9261 0.7573; C 0.8042 0.2611 0.0611; C 0.3464 0.1963 0.8406; C 0.1985 0.4019 0.0289; C 0.6331 0.3494 0.5427; C 0.5756 0.4474 0.6278; C 0.4906 0.2308 0.5096; C 0.3964 0.3901 0.6468; C 0.3440 0.2562 0.5738; C 0.8730 0.0671 0.9016; C 0.0247 0.0505 0.8404; C 0.9134 0.2009 0.9758; C 0.1586 0.1732 0.8771; C 0.0901 0.2663 0.9608; H 0.8038 0.2886 0.4214; H 0.9486 0.4036 0.5444; H 0.7690 0.4582 0.4617; H 0.6144 0.6436 0.7457; H 0.6496 0.6396 0.6191; H 0.8401 0.5973 0.7059; H 0.6347 0.0903 0.4034; H 0.3906 0.1107 0.3430; H 0.4153 0.0185 0.4284; H 0.1603 0.3932 0.7329; H 0.2078 0.5387 0.7031; H 0.3791 0.5111 0.8059; H 0.1022 0.1832 0.6322; H 0.1936 0.0581 0.5377; H 0.0367 0.1633 0.4959; H 0.7734 0.9085 0.9515; H 0.6628 0.8857 0.8170; H 0.5797 0.0007 0.9210; H 0.1889 0.8870 0.7858; H 0.0710 0.9431 0.6842; H 0.9230 0.8476 0.7347; H 0.6642 0.1970 0.0526; H 0.7628 0.3578 0.0610; H 0.8994 0.2782 0.1406; H 0.3353 0.1332 0.7576; H 0.4796 0.1742 0.8887; H 0.3821 0.2998 0.8467; H 0.0974 0.4668 0.0675; H 0.3202 0.3970 0.0933; H 0.2705 0.4514 0.9834"}, "gas": {"Zn2(C5Me5)2": {"search": "The learned potential OrbMol-v2 relaxed 32 shaken starts, with any groups turned, and no other isomer tried. DFT relaxed the shape that it has in the crystal's start, and the potential's lowest. They ended within 0.3 kJ/mol. One ring was then turned halfway to its next atom and it was relaxed again, which gained under 0.3 kJ/mol, if anything.", "ligand_atoms_at_bonding_distance": "Zn has 5 C (×2)", "dipole_D": 0.0, "symmetry_within_0.3_Å": {"symmetry_number": 10}, "lowest_modes_cm-1": "6i 7 7 40 40 92 95 95 101 101 101 101", "structure_Å": "Zn -1.123 0.160 0.043; Zn 1.123 -0.160 -0.043; C -2.702 3.026 0.858; C -2.981 0.531 2.834; C -2.971 1.949 -2.138; C -3.422 -2.089 1.059; C -3.416 -1.213 -2.014; C 2.981 -0.531 -2.834; C 3.422 2.089 -1.059; C 2.702 -3.026 -0.858; C 3.416 1.213 2.014; C 2.971 -1.949 2.138; C -2.839 1.591 0.448; C -2.964 0.470 1.336; C -2.960 1.107 -0.898; C -3.162 -0.708 0.539; C -3.160 -0.314 -0.842; C 2.964 -0.470 -1.336; C 3.162 0.708 -0.539; C 2.839 -1.591 -0.448; C 3.160 0.314 0.842; C 2.960 -1.107 0.898; H -2.159 3.617 0.105; H -2.163 3.130 1.811; H -3.691 3.502 0.992; H -2.608 -0.401 3.285; H -4.005 0.690 3.218; H -2.361 1.355 3.216; H -2.351 2.851 -2.026; H -3.994 2.288 -2.384; H -2.596 1.396 -3.012; H -3.071 -2.862 0.359; H -4.502 -2.262 1.218; H -2.922 -2.264 2.023; H -3.067 -2.239 -1.826; H -2.912 -0.853 -2.923; H -4.495 -1.274 -2.244; H 4.005 -0.690 -3.218; H 2.608 0.401 -3.285; H 2.361 -1.355 -3.216; H 4.502 2.262 -1.218; H 3.071 2.862 -0.359; H 2.922 2.264 -2.023; H 2.163 -3.130 -1.811; H 2.159 -3.617 -0.105; H 3.691 -3.502 -0.992; H 3.067 2.239 1.826; H 4.495 1.274 2.244; H 2.912 0.853 2.923; H 2.351 -2.851 2.026; H 3.994 -2.288 2.384; H 2.596 -1.396 3.012"}, "ZnC10H15 (the monomer)": {"search": "The learned potential OrbMol-v2 relaxed 24 shaken starts, with its groups turned and its ligands swung about the metal. DFT relaxed the shape that it has in the crystal's start, and the potential's lowest. They ended within 0.3 kJ/mol.", "net_unpaired_electrons": 1, "ligand_atoms_at_bonding_distance": "Zn has 5 C", "dipole_D_in_r²SCAN": 0.58, "symmetry_within_0.3_Å": {"symmetry_number": 5}, "lowest_modes_cm-1": "4i 4i 107 107 118 118 119 145 145 152 249 249", "structure_Å": "Zn -0.769 -0.784 0.777; C 0.297 -1.461 -2.375; C 2.483 -1.301 -0.051; C -1.754 0.954 -1.968; C 1.783 1.213 1.792; C -0.836 2.607 0.607; C 0.294 -0.494 -1.231; C 1.278 -0.422 -0.185; C -0.629 0.593 -1.048; C 0.963 0.709 0.644; C -0.215 1.336 0.111; H -0.719 -1.655 -2.750; H 0.736 -2.430 -2.092; H 0.888 -1.074 -3.225; H 2.806 -1.397 0.997; H 3.340 -0.895 -0.618; H 2.296 -2.316 -0.434; H -2.182 0.068 -2.460; H -1.414 1.636 -2.769; H -2.571 1.465 -1.436; H 1.167 1.738 2.537; H 2.555 1.926 1.450; H 2.307 0.396 2.311; H -0.701 2.733 1.692; H -1.916 2.644 0.400; H -0.383 3.490 0.120"}}}, "doubts": ["Some of these results are doubtful; see the notes after them."], "notes_on_the_results": {"doubts": ["Free Zn2(C5Me5)2 has 3 modes under 15 cm⁻¹ in size. Unless it's only a group's turning, such a mode swings too far in the harmonic model, and each may overstate the pressure two to four times."]}, "run_times": ["r²SCAN single point on a molecule, to choose its spin, in VASP, 2 runs (26 to 52 atoms): 61 to 102 s each on 16 vCPUs (AMD EPYC).", "rev-vdW-DF2 relaxation of a crystal and its cell in VASP, 2 runs (104 atoms): 343 to 458 s each on 16 vCPUs (AMD EPYC).", "rev-vdW-DF2 force constants of a crystal by finite differences in VASP, 6 runs (208 atoms): 3,033 to 5,295 s each on 32 vCPUs (AMD EPYC).", "phonons and free energies from the force constants, in Phonopy (104 atoms): 4 s on 4 vCPUs (Intel Xeon).", "single points on a crystal, up to r²SCAN+rVV10, in VASP (104 atoms): 1,207 s on 16 vCPUs (AMD EPYC).", "single points on a crystal, up to PBE0, in VASP (104 atoms): 8,176 s on 32 vCPUs (Intel Xeon).", "rev-vdW-DF2 single point on a molecule in its crystal's shape, in VASP (52 atoms): 208 s on 16 vCPUs (AMD EPYC).", "a search of a molecule's shapes, with the learned potential OrbMol-v2, 3 runs (26 to 52 atoms): 24 to 154 s each on 8 vCPUs (AMD EPYC, Intel Xeon).", "rev-vdW-DF2 relaxation of a molecule in VASP, 5 runs (26 to 52 atoms): 131 to 944 s each on 16 vCPUs (AMD EPYC).", "rev-vdW-DF2 force constants of a molecule by finite differences in VASP, 2 runs (26 to 52 atoms): 1,770 to 2,654 s each on 16 vCPUs (Intel Xeon).", "single points on a molecule, up to r²SCAN+rVV10, in VASP, 2 runs (26 to 52 atoms): 725 to 1,442 s each on 16 vCPUs (AMD EPYC).", "single points on a molecule, up to PBE0, in VASP, 2 runs (26 to 52 atoms): 384 to 1,338 s each on 16 vCPUs (Intel Xeon)."]}